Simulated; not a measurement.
{"formula": "Sr2Mg12Sn7", "space_group": "P-6", "property": "relaxed structure and formation energy", "method": {"name": "r²SCAN", "program": "dft", "known_error": "On alloys and other crystals with few anions or none in our tests, it missed measured formation enthalpies by 0.05 eV per atom and volumes by 1.5% on average. Its competing phases and elements may have used any of our builds. Put on one zero, their energies agreed within 0.13 meV per atom in nine of ten, but about one magnetic run in fifty ended in another state."}, "notes": ["A learned potential took the relaxation's first steps, and DFT finished it. No distortion of lower symmetry was looked for, except any that an order of spins or orbitals brings, so the crystal may be unstable against one.", "The values with spin–orbit coupling rest on a further run, with no atom moved. All the others leave it out.", "The hull is built from a list of measured and predicted phases of these elements, in the same method. Most of those were relaxed by a learned potential and then loosely by DFT, which in a few left the potential's cell as it was.", "The states at the Fermi level are averaged over about 0.1 eV.", "A label such as Sr1 counts that element's sites, in the structure's order.", "The formation energy is relative to fcc Sr (ferromagnetic in r²SCAN, unlike the real metal; the moments lower that metal by about 8 meV per Sr atom), hcp Mg and grey Sn.", "r²SCAN puts grey tin, the reference for Sn, about 0.1 eV per atom too far below white tin, the metal (against the real difference in Mehl et al., arXiv:2010.07168). So a metal's formation energy can be about 0.1 eV too high for each Sn atom, as our fit to measured intermetallics also finds, with a wide scatter. That changes its energy above the hull only where elemental Sn is a competing phase."], "caution": "Some of these results are doubtful; see the notes after them.", "structure": {"cell": {"a": 11.646, "c": 4.554}, "sites": [["Sr", "1a", 0, 0, 0], ["Sr", "1d", "1/3", "2/3", 0.5], ["Mg", "3j", 0.0967, 0.3847, 0], ["Mg", "3j", 0.3878, 0.2139, 0], ["Mg", "3k", 0.0494, 0.7594, 0.5], ["Mg", "3k", 0.5386, 0.1155, 0.5], ["Sn", "1e", "2/3", "1/3", 0], ["Sn", "3j", 0.0811, 0.6241, 0], ["Sn", "3k", 0.2503, 0.0398, 0.5]], "relaxed_in": "r²SCAN", "before_relaxation": {"source": "a guess, made by putting other elements into another crystal's structure, and relaxing or resizing it with learned potentials", "space_group": "P-6", "cell": {"a": 11.627, "c": 4.537}, "sites": [["Sr", "1a", 0, 0, 0], ["Sr", "1d", "1/3", "2/3", 0.5], ["Mg", "3j", 0.0956, 0.3836, 0], ["Mg", "3j", 0.388, 0.2161, 0], ["Mg", "3k", 0.0516, 0.7603, 0.5], ["Mg", "3k", 0.5377, 0.1148, 0.5], ["Sn", "1e", "2/3", "1/3", 0], ["Sn", "3j", 0.0819, 0.6239, 0], ["Sn", "3k", 0.2507, 0.0417, 0.5]]}}, "values": {"formation_energy_eV_per_atom": -0.373, "energy_above_hull_meV_per_atom": 4, "cohesive_energy_eV_per_atom": 2.61, "band_gap_eV": 0.0, "states_at_fermi_level_per_eV_per_atom": 0.16, "unenhanced_sommerfeld_coefficient_mJ_per_K2_per_mol_of_atoms": 0.39, "density_g_per_cm3": 4.03, "volume_Å3_per_atom": 25.47, "magnetic_order": "none", "formation_energy_with_spin_orbit_eV_per_atom": -0.374, "band_gap_with_spin_orbit_eV": 0.0, "states_at_fermi_level_with_spin_orbit_per_eV_per_atom": 0.17, "dimensions_of_bonding": 3, "is_polar": false, "nearest_neighbours_Å": {"Mg–Sn": 2.82, "Sr–Sn": 3.54}, "neighbours": {"Sr1": "6 Sn at 3.54 Å and 12 Mg (6 at 3.87, 3 at 3.92 and 3 at 4.04 Å)", "Sr2": "6 Sn at 3.55 Å and 9 Mg (6 at 3.81 and 3 at 3.96 Å)", "Mg1 and Mg3": "4 Sn at 2.88 to 2.97 Å, 5 Mg at 3.20 to 3.55 Å and 3 Sr at 3.81 to 4.04 Å", "Mg2": "4 Sn (1 at 2.82, 1 at 2.90 and 2 at 2.94 Å), 7 Mg at 3.20 to 3.46 Å and 1 Sr at 3.92 Å", "Mg4": "5 Sn (1 at 3.01, 2 at 3.17 and 2 at 3.25 Å) and 7 Mg at 3.39 to 3.55 Å", "Sn1": "9 Mg (3 at 2.82 and 6 at 3.17 Å) [tricapped trigonal prism]", "Sn2": "7 Mg at 2.88 to 3.25 Å and 2 Sr at 3.55 Å", "Sn3": "7 Mg at 2.91 to 3.01 Å and 2 Sr at 3.54 Å"}, "lowest_mixture_of_other_formulas": [{"formula": "Mg2Sn", "space_group": "Fm-3m", "share_of_atoms": 0.714, "formation_energy_eV_per_atom": -0.26, "structure_is_from": "the Materials Project"}, {"formula": "SrMgSn", "space_group": "Pnma", "share_of_atoms": 0.286, "formation_energy_eV_per_atom": -0.667, "structure_is_from": "the Materials Project"}], "energy_above_that_mixture_meV_per_atom": 4}, "notes_on_the_results": {"notes": ["Learned potentials relaxed some other structures of this formula and put them higher, and DFT didn't calculate them, so one may still be lower. The nearest is in space group P-3, and is estimated to lie about 15 meV per atom higher.", "The relaxed crystal is itself among the listed phases, one built by analogy with a form of Sr₂Mg₁₂Pt₇.", "No moments survive from a start with parallel spins."]}, "run_times": {"relaxation_and_ground_state": ["The learned potential PET-MAD, first guess at the structure, which DFT may not use (21 atoms): 14 s on 4 vCPUs (AMD EPYC).", "r²SCAN single point, 2 runs (21 atoms): 45 s (72 k-points, light settings) and 54 s (20 k-points, spin-polarised) on 4 vCPUs (Intel Xeon).", "r²SCAN single point, 2 runs (21 atoms): 15 s (275 k-points) and 21 s (72 k-points, spin-polarised, light settings) on 16 vCPUs.", "r²SCAN relaxation (21 atoms, 128 k-points, 4 steps): 31 s on 16 vCPUs (Intel Xeon).", "r²SCAN single point with band energies (21 atoms, 144 k-points, bands at 78 k-points): 52 s on 16 vCPUs (Intel Xeon).", "r²SCAN single point with density of states (21 atoms, 63 k-points, 504-point k-mesh for the density of states): 32 s on 16 vCPUs (Intel Xeon).", "r²SCAN+SOC single point with density of states (21 atoms, 63 k-points, 504-point k-mesh for the density of states): 95 s on 16 vCPUs (Intel Xeon).", "Together these used 73 vCPU-minutes."]}}